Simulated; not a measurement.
{"formula": "CdTe", "space_group": "Fm-3m", "property": "optical response and colour of a metal", "method": {"name": "r²SCAN+rVV10", "program": "dft", "known_error": "In our tests on 21 metals, its reflectance near 633 nm missed the measured one by 4 percentage points in the median, but by 19 to 28 in copper, TiN and AuAl₂, and in an earlier test by 38 in VN."}, "notes": ["The spectrum is that of independent particles, without local fields or spin–orbit coupling. The free electrons' damping isn't calculated, but taken as 0.1 eV. The transitions between bands are smeared by 0.1 eV, and their lifetimes, which would smooth peaks and dips, are left out.", "A reflectance is a flat surface's at normal incidence, and the colour is that of its mirror reflection in daylight. They and ε are means over polarisations. The film is free-standing and has that mean ε, and the sunlight is AM1.5G. The sphere is far smaller than the wavelength, and a value for a range is a mean over photon energy.", "The lowest plasmon is taken as the first energy at which ε₁ rises through zero with an ε₂ under 2, or under 5 if that zero is sharp. The strongest peak of energy loss can lie far higher."], "values": {"unscreened_plasma_energy_of_free_electrons_eV": 3.24, "lowest_plasmon_eV": 0.9, "interband_onset_eV": 1.84, "width_of_clear_window_above_plasmon_eV": 0.94, "reflectance_percent": {"450 nm": 46, "550 nm": 42, "633 nm": 38, "650 nm": 37}, "permittivity_at_633_nm": {"ε1": 18, "ε2": 2.7}, "interband_ε2": {"0.5 eV": 0.09, "0.75 eV": 0.04, "1 eV": 0.02, "1.25 eV": 0.01, "1.5 eV": 0.04, "2 eV": 3.5, "3 eV": 21, "5 eV": 8.0}, "colour_CIELAB": {"L*": 70, "a*": 0, "b*": -5, "C*": 5}, "sunlight_absorbed_by_an_opaque_piece_percent": 62, "daylight_through_a_10_nm_film_percent": 35, "absorption_of_a_small_sphere_in_water_um2_per_um3": {"400 to 700 nm": 4.6, "700 to 1350 nm": 1.1}, "mean_interband_ε2_from_800_to_2500_nm": 0.03}, "structure": {"cell": {"a": 6.044}, "sites": [["Cd", "4a", 0, 0, 0], ["Te", "4b", 0.5, 0.5, 0.5]], "relaxed_in": "r²SCAN+rVV10", "starting_structure": "a calculated one from the Materials Project"}, "ground_state": {"method": "r²SCAN+rVV10", "program": "dft", "energy_above_hull_meV_per_atom": 119, "magnetic_order": "none"}, "notes_on_the_results": {"notes": ["With the transitions between bands, the lowest plasmon lies at 0.90 eV, where the mean ε₁ rises through zero and ε₂, with the free electrons' part, is 1.4.", "Up to 8 eV, the mean ε₂ of the transitions between bands has local peaks of 30 at 3.6 eV and 6.7 at 6.9 eV. It first reaches 1 at 1.84 eV. It stays under 1 from the plasmon up to 1.84 eV, which is a clear window of 0.94 eV.", "Between 0.5 and 5 eV, a small sphere of it in water absorbs with its most prominent peak at 0.81 eV, where its cross-section for each volume is 43 μm² per μm³ and ε is −3.2 + 2.0i. By 5 eV that cross-section has risen further, to 67. The sphere's plasmon needs ε₁ near −3.5 and a small ε₂.", "The remaining notes are on the crystal's structure and ground state.", "The crystal lies 119 meV per atom above another structure of this formula, a measured one (COD 9008840) in space group F-43m."]}, "run_times": {"this_property": ["r²SCAN+rVV10 single point with independent-particle optics (2 atoms, 10×10×10 k-mesh, 16 empty bands): 22 s on 4 vCPUs (AMD EPYC)."]}}